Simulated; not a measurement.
{"formula": "EuSc3(BO3)4", "space_group": "C2/c", "property": "orbital make-up of the electronic states", "method": {"name": "r²SCAN, with Löwdin's projections of the states", "program": "our DFT code", "known_error": "In our tests on 61 crystals, our DFT code and VASP agreed within 0.05 eV on a centre and 1 point on a share nine times in ten, but another choice of orbitals often changes a share by 10 to 60% of itself, and typically moves a centre by 0.1 eV, or by 0.3 for an early metal's d and 0.7 for a metal's p."}, "notes": ["Our DFT code projects the states on free atoms' orbitals, made orthogonal by Löwdin's method, and our own script averages over energy, so counts and shares are approximate.", "A shell's centre is the mean energy of the middle 80% of its filled states, over all its element's atoms, and its marks are the means around their 10% and 90% points. Its count includes its share of the bonds, so a formally empty shell has one too.", "What a shell has below the lowest energy that is counted, as in the 2s bands of N, O and F, is left out, so its count can be short.", "Energies are from the valence-band top, and states are counted down to −12 eV. A shell may have gaps between its marks, so its centre is a mean and needn't be a level. Weight in a distant band can pull a mark far out, and the centre too.", "The shares of the highest filled and the lowest empty state are means over any states that are degenerate with them. Those within 0.3 eV can differ, since a flatter band nearby can outweigh that state.", "The rest of the states lies in shells that aren't named, such as most elements' outer s, or in no orbital, as between the atoms. Most metals' empty p shells aren't projected on, so their neighbours' counts and shares take in part of that weight.", "The d shells of Eu and Sc are wide enough to take in part of the neighbours' states, so their weight in the filled states can be too high.", "These states are calculated without spin–orbit coupling, which would split Eu 4f.", "The remaining notes are on the crystal's structure and ground state.", "r²SCAN puts Eu's filled 4f levels too high, which narrows the gap of a compound of divalent Eu or closes it, and its volume can be 5% too small. It also binds trivalent Eu too weakly, by about 0.6 eV for each Eu atom beyond its usual error, in our test against measurement.", "Beside the open 4f shell of trivalent Ce, Eu or Yb, the gap in r²SCAN usually opens at the 4f levels, and was 4 to 8 times too narrow in our tests on five oxides.", "r²SCAN can choose the wrong magnetic order, or give one to a crystal that really has none."], "caution": "The crystal's structure or ground state is in some doubt; see the notes after the results.", "values": {"filled_shells": {"Eu 5d": {"electrons_per_atom": 1.0, "centre_eV": -3.05, "lower_mark_eV": -5.4, "upper_mark_eV": -1.1}, "Eu 4f": {"electrons_per_atom": 6.2, "centre_eV": -1.14, "lower_mark_eV": -1.9, "upper_mark_eV": -0.5}, "Sc 3d": {"electrons_per_atom": 1.1, "centre_eV": -3.17, "lower_mark_eV": -5.7, "upper_mark_eV": -1.0}, "B 2p": {"electrons_per_atom": 1.0, "centre_eV": -4.4, "lower_mark_eV": -5.2, "upper_mark_eV": -3.0}, "O 2p": {"electrons_per_atom": 4.9, "centre_eV": -2.7, "lower_mark_eV": -5.5, "upper_mark_eV": -0.6}}, "shares_within_0.3_eV_of_the_valence_band_top_percent": {"O 2p": 88, "Eu 4f": 8, "Sc 3d": 2, "B 2p": 1, "Eu 5d": 1, "the rest": 1}, "shares_within_0.3_eV_of_the_conduction_band_bottom_percent": {"Eu 4f": 82, "O 2p": 15, "Eu 5d": 1, "Sc 3d": 1, "the rest": 1}, "shares_of_the_highest_filled_state_percent": {"O 2p": 93, "Eu 4f": 4, "Sc 3d": 1, "the rest": 1}, "shares_of_the_lowest_empty_state_percent": {"Eu 4f": 87, "O 2p": 11, "Eu 5d": 1, "the rest": 1}, "other_spins_edge_below_the_valence_band_top_eV": 0.05, "other_spins_edge_above_the_conduction_band_bottom_eV": 4.0, "top_and_bottom_have_opposite_spins": false}, "structure": {"cell": {"a": 7.599, "b": 9.876, "c": 12.04, "beta": 105.32}, "sites": [["Eu", "4e", 0, 0.0421, 0.25], ["Sc", "4e", 0, 0.5703, 0.25], ["Sc", "8f", 0.0479, 0.2493, 0.5272], ["B", "8f", 0.2023, 0.3026, 0.2253], ["B", "8f", 0.2422, 0.0239, 0.9977], ["O", "8f", 0.065, 0.2382, 0.1465], ["O", "8f", 0.0928, 0.0869, 0.9263], ["O", "8f", 0.1171, 0.4036, 0.932], ["O", "8f", 0.1665, 0.2787, 0.7057], ["O", "8f", 0.2095, 0.4401, 0.2412], ["O", "8f", 0.2526, 0.3847, 0.5051]], "relaxed_in": "r²SCAN", "starting_structure": "a measured one from the Crystallography Open Database"}, "ground_state": {"method": "r²SCAN", "program": "our DFT code", "energy_above_hull_meV_per_atom": 11, "magnetic_order": "ferromagnetic", "kind_of_order_is_decided_in_this_method": false}, "notes_on_the_results": {"notes": ["The remaining notes are on the crystal's structure and ground state.", "Its Eu has a moment of about 6 μB, which marks it as trivalent, or nearly so. The real trivalent ion has no moment in its ground state, since its orbital moment, which is left out here, cancels its spin. r²SCAN also puts its one empty majority-spin 4f level at or just above the Fermi level, which closes any real gap or makes it far too narrow.", "The magnetic order is undecided, since the lowest states are too close to rank with confidence."]}, "run_times": {"this_property": ["Our DFT code, r²SCAN single point with density of states (40 atoms, 75 k-points, 500-point k-mesh for the density of states, spin-polarised): 3.9 min on 16 vCPUs (AMD EPYC)."]}}